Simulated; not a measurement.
{"formula": "TbHg3", "space_group": "P6_3/mmc", "property": "Bader charges", "method": {"name": "r²SCAN, with Bader's analysis of the density", "program": "our DFT code", "known_error": "In our tests on ten compounds of lanthanides with 4f in the core, our DFT code's charge on the lanthanide was 0.03 to 0.08 e higher than VASP's, and no other element's differed by more."}, "notes": ["A Bader charge is not an oxidation state: in a salt it's usually smaller, and in an alloy it also counts how the atoms share the space.", "Our own script averages the atoms' charges, and gives any maximum of the density on a bond between two like atoms of a non-metal or metalloid to those atoms.", "Electrons between the atoms, as in an electride, count as an atom's unless the density has a maximum there.", "The values leave out spin–orbit coupling.", "The remaining notes are on the crystal's structure and ground state.", "Tb is calculated as trivalent, with its 4f electrons held in the core, so their moment and levels are left out. Its PAW file is pslibrary's, regenerated with an added f projector that was set by agreement with VASP.", "The ground state's values with spin–orbit coupling are our DFT code's without it, plus the changes that VASP finds in r²SCAN, since our DFT code can't add it with our PAW files that hold 4f electrons in the core."], "values": {"mean_charges_e": {"Tb": 1.63, "Hg": -0.54}, "mean_basin_volumes_Å3": {"Tb": 17.6, "Hg": 25.3}}, "structure": {"cell": {"a": 6.611, "c": 4.935}, "sites": [["Tb", "2c", "1/3", "2/3", 0.25], ["Hg", "6h", 0.8344, 0.6688, 0.25]], "relaxed_in": "r²SCAN", "starting_structure": "a calculated one from the Materials Project"}, "ground_state": {"method": "r²SCAN", "program": "our DFT code", "energy_above_hull_meV_per_atom": 0, "magnetic_order_without_4f_moments": "none"}, "run_times": {"this_property": ["Our DFT code, r²SCAN single point with Bader charges (8 atoms, 640 k-points): 17 s on 4 vCPUs (AMD EPYC)."]}}